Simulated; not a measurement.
{"formula": "LaCu5Au7", "space_group": "Imm2", "property": "plasma frequency and Fermi velocity", "method": {"name": "r²SCAN", "program": "The DFT code and BoltzTraP2 26.3.1", "known_error": "In our tests on 28 metals, its plasma frequencies missed the measured ones by 13% in the median and were mostly too high, most of all in the magnets Fe and FeSn, at 1.7 and 2.6 times the measured."}, "notes": ["BoltzTraP2 interpolated the bands from 1220 irreducible k-points. The sums over the Fermi surface are at 300 K, without spin–orbit coupling. The plasma frequency is Drude's, unscreened. All electrons are taken to have one mean free path λ, which isn't calculated. Correlations that make electrons heavier are left out."], "values": {"plasma_frequency_eV": 4.54, "rms_fermi_velocity_1e5_m_per_s": 6.84, "resistivity_times_mean_free_path_1e-16_ohm_m2": 17.2, "lowest_plasma_frequency_eV": 3.84, "highest_plasma_frequency_eV": 4.96, "resistivity_times_mean_free_path_along_best_axis_1e-16_ohm_m2": 15.3, "resistivity_times_mean_free_path_along_worst_axis_1e-16_ohm_m2": 21.6}, "structure": {"cell": {"a": 5.226, "b": 9.065, "c": 9.083}, "sites": [["La", "2a", 0, 0, 0], ["Cu", "2b", 0, 0.5, 0.2625], ["Cu", "8e", 0.249, 0.2551, 0.2456], ["Au", "2a", 0, 0, 0.3432], ["Au", "2a", 0, 0, 0.6632], ["Au", "2b", 0, 0.5, 0.7222], ["Au", "4d", 0, 0.2915, 0.4908], ["Au", "4d", 0, 0.3434, 0.0009]], "relaxed_in": "r²SCAN", "starting_structure": "a calculated one from the Alexandria database"}, "ground_state": {"method": "r²SCAN", "program": "dft", "energy_above_hull_meV_per_atom": 14, "magnetic_order": "none"}, "notes_on_the_results": {"notes": ["The plasma frequency is 4.96 eV along c, 4.73 along b and 3.84 along a, with a root mean square of 4.54. On their own k-mesh, these sums have 0.28 states per eV and atom at the Fermi level.", "The resistivity times λ is 15.3 × 10⁻¹⁶ Ω m² along c, 16.0 along b and 21.6 along a, with a harmonic mean of 17.2."]}, "run_times": {"this_property": ["r²SCAN single point with band energies, 8 runs (13 atoms, 256 k-points): from 39 s (bands at 72 k-points) to 1.8 min (bands at 407 k-points) on 16 vCPUs, summing to 8.5 min.", "BoltzTraP2, band interpolation and Boltzmann transport, 4 runs (13 atoms): from 6 s (5 bands, 72 irreducible k-points) to 11 s (6 bands, 1,220 irreducible k-points) on 4 vCPUs (Intel Xeon), summing to 31 s.", "Together these used 2.3 vCPU-hours."]}}